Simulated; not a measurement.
{"formula": "YAu2", "space_group": "I4/mmm", "property": "relaxed structure and ground state", "method": {"name": "revPBE+D3", "program": "dft", "in_general": "The crystal is relaxed with density functional theory in a plane-wave PAW code, using revPBE+D3, with spin. That is revPBE, a GGA functional, with the D3(BJ) correction for dispersion forces. DFT starts from a learned potential's guess (PET-MAD or PET-OMat) where that lies near the starting structure, and from the starting structure too where the guess goes far. A few collinear magnetic orders are tried wherever a moment survives, and the relaxation keeps the starting symmetry unless such an order lowers it. All this is at 0 K, for perfectly ordered crystals, without zero-point energy, spin–orbit coupling or a Hubbard U."}, "structure": {"cell": {"a": 3.666, "c": 8.97}, "sites": [["Y", "2a", 0, 0, 0], ["Au", "4e", 0, 0, 0.3341]], "relaxed_in": "revPBE+D3", "starting_structure": "a calculated one from the Materials Project", "before_relaxation": {"space_group": "I4/mmm", "cell": {"a": 3.723, "c": 9.031}, "sites": [["Y", "2a", 0, 0, 0], ["Au", "4e", 0, 0, 0.3349]]}}, "values": {"volume_Å3_per_atom": 20.1, "density_g_per_cm3": 13.3, "formation_energy_eV_per_atom": -0.855, "band_gap_eV": 0.0, "magnetic_order": "none"}, "notes_on_the_results": {"notes": ["Relaxed YAu₂: space group I4/mmm, 3 atoms in the primitive cell, 20.10 Å³ per atom, 13.30 g/cm³", "Neighbours: Y has 10 Au (8 at 2.99 and 2 at 3.00 Å) and 4 Y at 3.67 Å. Au has 5 Au (1 at 2.98 and 4 at 3.00 Å) and 5 Y (4 at 2.99 and 1 at 3.00 Å).", "Formation energy: −0.855 eV per atom, from hcp Y (space group P6_3/mmc) and fcc Au (space group Fm-3m).", "Magnetism: no moments. No lower state came from starting with parallel spins.", "Band gap (revPBE+D3): none, so it is a metal. The density of states at the Fermi level, averaged over about 0.1 eV, is 0.36 per eV per atom."]}, "run_times": {"this_calculation": ["revPBE+D3 single point, 4 runs (3 atoms): from 3 s (147 k-points, spin-polarised) to 3 s (512 k-points, spin-polarised, light settings) on 4 vCPUs (AMD EPYC), summing to 12 s.", "revPBE+D3 relaxation, 2 runs (3 atoms): 5 s (576 k-points, 6 steps) and 9 s (3,888 k-points, 4 steps) on 4 vCPUs (AMD EPYC).", "revPBE+D3 single point with band energies (3 atoms, 864 k-points, bands at 336 k-points): 6 s on 4 vCPUs (AMD EPYC).", "s-dftd3, D3 dispersion energies at several volumes (3 atoms): 1 s on 4 vCPUs (Intel Xeon).", "Together these used 2.2 vCPU-minutes."]}}